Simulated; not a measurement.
{"formula": "SrWO4", "space_group": "Cmc2_1", "property": "infrared spectrum", "method": {"name": "r²SCAN, from the harmonic vibrations at Γ and the Born charges", "program": "dft", "known_error": "In our tests of r²SCAN on 200 measured infrared and Raman lines of 41 crystals, half of the frequencies were within 1.6% and nine in ten within 7%, soft ones worst, but no intensity was compared with a measurement."}, "notes": ["By symmetry, the optical modes are 6A2, seen in Raman spectra alone; and 11A1 + 5B1 + 11B2, seen in both Raman and infrared spectra.", "Only a few kinds of bond are examined in naming a mode's motion, so it may also stretch others.", "The lines are at their harmonic, transverse frequencies, and a negative one is imaginary. Stability away from Γ wasn't calculated. Intensities are areas, averaged over directions and for a mole of the formula as it's written. A relative one has the largest as 100, and is null where symmetry forbids the line. Brackets give the direction of the field that is absorbed. Only the main shares of the kinetic energy are given.", "The values leave out spin–orbit coupling.", "The remaining notes are on the crystal's structure and ground state.", "The gap in r²SCAN is typically 20 to 30% too narrow, by our tests."], "caution": "Some of these results are doubtful; see the notes after them.", "values": {"infrared_active_lines": 27, "strongest_line_cm-1": null, "as_calculated_for_the_unstable_structure": {"strongest_line_cm-1": null, "its_intensity_km_per_mol": null, "total_intensity_km_per_mol": 8830, "highest_polar_longitudinal_frequency_cm-1": 914, "lines": [{"frequency_cm-1": -169, "symmetry": "B1 (∥ a)", "relative_intensity": 100, "raman_active": true, "kinetic_energy": "O 61%, W 34%", "motion": "stretches W–O"}, {"frequency_cm-1": -102, "symmetry": "A2", "relative_intensity": null, "raman_active": true, "kinetic_energy": "W 95%"}, {"frequency_cm-1": 58, "symmetry": "B2 (∥ b)", "relative_intensity": 5, "raman_active": true, "kinetic_energy": "Sr 57%, W 23%, O 20%"}, {"frequency_cm-1": 83, "symmetry": "A1 (∥ c)", "relative_intensity": 0, "raman_active": true, "kinetic_energy": "Sr 89%"}, {"frequency_cm-1": 107, "symmetry": "B2 (∥ b)", "relative_intensity": 1, "raman_active": true, "kinetic_energy": "W 45%, Sr 42%"}, {"frequency_cm-1": 117, "symmetry": "A1 (∥ c)", "relative_intensity": 0, "raman_active": true, "kinetic_energy": "W 44%, O 38%, Sr 18%"}, {"frequency_cm-1": 118, "symmetry": "A2", "relative_intensity": null, "raman_active": true, "kinetic_energy": "Sr 91%"}, {"frequency_cm-1": 151, "symmetry": "B1 (∥ a)", "relative_intensity": 17, "raman_active": true, "kinetic_energy": "Sr 65%, O 25%"}, {"frequency_cm-1": 154, "symmetry": "A1 (∥ c)", "relative_intensity": 16, "raman_active": true, "kinetic_energy": "Sr 43%, O 33%, W 24%"}, {"frequency_cm-1": 171, "symmetry": "B2 (∥ b)", "relative_intensity": 3, "raman_active": true, "kinetic_energy": "Sr 68%, O 17%, W 15%"}, {"frequency_cm-1": 201, "symmetry": "A1 (∥ c)", "relative_intensity": 12, "raman_active": true, "kinetic_energy": "O 64%, W 20%, Sr 16%"}, {"frequency_cm-1": 218, "symmetry": "A2", "relative_intensity": null, "raman_active": true, "kinetic_energy": "O 91%"}, {"frequency_cm-1": 233, "symmetry": "B2 (∥ b)", "relative_intensity": 0, "raman_active": true, "kinetic_energy": "O 87%"}, {"frequency_cm-1": 266, "symmetry": "A1 (∥ c)", "relative_intensity": 20, "raman_active": true, "kinetic_energy": "O 83%"}, {"frequency_cm-1": 282, "symmetry": "B2 (∥ b)", "relative_intensity": 0, "raman_active": true, "kinetic_energy": "O 93%"}, {"frequency_cm-1": 304, "symmetry": "A2", "relative_intensity": null, "raman_active": true, "kinetic_energy": "O 95%"}, {"frequency_cm-1": 308, "symmetry": "A1 (∥ c)", "relative_intensity": 2, "raman_active": true, "kinetic_energy": "O 94%"}, {"frequency_cm-1": 326, "symmetry": "B1 (∥ a)", "relative_intensity": 6, "raman_active": true, "kinetic_energy": "O 96%"}, {"frequency_cm-1": 345, "symmetry": "A2", "relative_intensity": null, "raman_active": true, "kinetic_energy": "O 100%"}, {"frequency_cm-1": 349, "symmetry": "B1 (∥ a)", "relative_intensity": 0, "raman_active": true, "kinetic_energy": "O 99%"}, {"frequency_cm-1": 362, "symmetry": "A1 (∥ c)", "relative_intensity": 3, "raman_active": true, "kinetic_energy": "O 86%"}, {"frequency_cm-1": 368, "symmetry": "B2 (∥ b)", "relative_intensity": 23, "raman_active": true, "kinetic_energy": "O 83%, W 17%"}, {"frequency_cm-1": 399, "symmetry": "B2 (∥ b)", "relative_intensity": 0, "raman_active": true, "kinetic_energy": "O 86%"}, {"frequency_cm-1": 430, "symmetry": "B2 (∥ b)", "relative_intensity": 13, "raman_active": true, "kinetic_energy": "O 99%"}, {"frequency_cm-1": 436, "symmetry": "A1 (∥ c)", "relative_intensity": 0, "raman_active": true, "kinetic_energy": "O 94%"}, {"frequency_cm-1": 559, "symmetry": "A2", "relative_intensity": null, "raman_active": true, "kinetic_energy": "O 100%", "motion": "stretches W–O"}, {"frequency_cm-1": 582, "symmetry": "B1 (∥ a)", "relative_intensity": 52, "raman_active": true, "kinetic_energy": "O 100%", "motion": "stretches W–O"}, {"frequency_cm-1": 628, "symmetry": "A1 (∥ c)", "relative_intensity": 34, "raman_active": true, "kinetic_energy": "O 95%", "motion": "stretches W–O"}, {"frequency_cm-1": 637, "symmetry": "B2 (∥ b)", "relative_intensity": 39, "raman_active": true, "kinetic_energy": "O 91%", "motion": "stretches W–O"}, {"frequency_cm-1": 692, "symmetry": "A1 (∥ c)", "relative_intensity": 5, "raman_active": true, "kinetic_energy": "O 97%", "motion": "stretches W–O"}, {"frequency_cm-1": 768, "symmetry": "B2 (∥ b)", "relative_intensity": 5, "raman_active": true, "kinetic_energy": "O 96%", "motion": "stretches W–O"}, {"frequency_cm-1": 878, "symmetry": "A1 (∥ c)", "relative_intensity": 9, "raman_active": true, "kinetic_energy": "O 95%", "motion": "stretches W–O"}, {"frequency_cm-1": 885, "symmetry": "B2 (∥ b)", "relative_intensity": 0, "raman_active": true, "kinetic_energy": "O 98%", "motion": "stretches W–O"}]}}, "structure": {"cell": {"a": 3.872, "b": 14.519, "c": 5.753}, "sites": [["Sr", "4a", 0, 0.1593, 0], ["W", "4a", 0, 0.4103, 0.0429], ["O", "4a", 0, 0.0807, 0.5721], ["O", "4a", 0, 0.3069, 0.2346], ["O", "4a", 0, 0.343, 0.7848], ["O", "4a", 0, 0.4747, 0.3837]], "relaxed_in": "r²SCAN", "starting_structure": "a calculated one from the Alexandria database"}, "ground_state": {"method": "r²SCAN", "program": "dft", "energy_above_hull_meV_per_atom": 99, "magnetic_order": "none"}, "notes_on_the_results": {"notes": ["The mode at 169i cm⁻¹ would give the strongest line if its frequency were real. No line or strength counts as a value, since the structure is unstable.", "The Born charges, as means over directions and each element's atoms, are 2.73 for Sr, 7.90 for W and −2.66 for O. A line's dipole needn't follow from the mean Born charges, since their principal values run from 6.51 to 9.79 for W and from −7.08 to −1.02 for O.", "An imaginary frequency means that in r²SCAN the crystal would distort along that vibration. Moving the atoms along the vibration at 169i cm⁻¹ would lower the space group to Cc.", "The remaining notes are on the crystal's structure and ground state.", "The crystal lies 99 meV per atom above another structure of this formula, one from the Materials Project in space group I4_1/a."]}, "run_times": {"this_property": ["r²SCAN DFPT Γ-point phonons, permittivity and Born charges with their ground state (12 atoms, 60 k-points, further k-points of its own for the field's response): 36 s on 16 vCPUs (Intel Xeon)."]}}